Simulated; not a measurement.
{"material": "TiPdGe on 4H-SiC(000-1)", "family": "contacts to silicon carbide", "design": {"semiconductor": "4H-SiC", "face": "(000-1)", "contact": "TiPdGe"}, "name": "TiPdGe on 4H-SiC(000-1)", "semiconductor": "4H-SiC", "semiconductor_face": "(000-1)", "contact": "TiPdGe", "contact_structure": "relaxed from COD 8102974", "contact_space_group": "P-62m", "spin": "none, so any magnetic order is left out", "terminating_element": null, "segregated_element": null, "method": "Periodic cells of alternating semiconductor and contact, each with two interfaces and its own orientation of the contact, which takes the strain. The learned potential PET-MAD chose each cell's endings and arrangement. Our DFT code then relaxed all but the semiconductor's middle in r²SCAN (PAW, 480 eV). A barrier joins r²SCAN's Fermi level to the bulk's HSE06 band edges through the electrostatic potential in that middle, with spin–orbit coupling in the valence edge. It is the named face's, and the interface energy is the mean of that face's and the opposite one's. The interface energy is against the bulk semiconductor and the strained contact, whose strain energy is the learned potential's, at the chemical potentials given, which are in the middle of any range that is left free, and against the pure element for any added atoms. That with no reservoir has each cell at the potentials that favour it least, of those that the two crystals allow. A relaxation has settled once its forces are under 0.12 eV/Å and the next step promises under 0.03 eV, or once they are under 0.35 eV/Å and two steps have gained under 0.03 eV.", "check_against_measurements": {"summary": "This method failed its comparison with measurements on such contacts. Against 8 published barriers of cleanly laid or reacted contacts on bare 6H-SiC, it was 0.39 eV off (root mean square), and 0.18 eV too high on average. Seven more, on oxygen-covered 3C-SiC, were 0.71 eV too low. Over all 15, the difference between two contacts was 0.51 eV off, which is worse than the 0.41 eV of predicting none, and had the right sign in only 12 of 23 pairs that differ by 0.2 eV or more. Most compounds, and interface energies, are unchecked. The calculated gaps are 0.11 to 0.14 eV under the measured ones in Hara's thesis (Kyoto University). So these values are this method's, and aren't known to be a real contact's.", "properties": {}}, "notes": ["with one cell, the barrier is that of the arrangement found, and another search could give a different one", "on this polar face the barrier is rough, as the potential's slope in the semiconductor's middle is followed in a straight line to the face", "every interface is clean and at 0 K; the search lets the outer 3 to 4 Å of each crystal mix, which for a reactive metal can take up most or all of the contact, as that may be only 11 Å thick", "the search is short and can miss the lowest arrangement, and the barriers have no image lowering or band bending", "the k-mesh is shifted to leave out the zone's centre, so states at a band's very edge aren't sampled; a negative barrier means that the Fermi level lies in the band, and its size is rough", "VASP supplied the band edges' small steps from the k-mesh to the true extrema, and the spin–orbit shift", "the search could add or remove outer atoms, so the element that meets the contact needn't be the one that usually ends this face"], "electron_barrier_eV": 0.58, "hole_barrier_eV": 2.55, "hse06_band_gap_eV": 3.14, "interface_energy_J_per_m2": 1.23, "interface_energy_with_no_reservoir_J_per_m2": 2.8, "values_are": "means over the cells", "cells_without_a_result": 0, "barrier_standard_error_eV": 0.27, "barrier_standard_error_is": "from the 0.27 eV by which such a contact's cells usually scatter", "chemical_potentials_against_the_elements_eV": {"Si": -0.36, "C": -0.36, "Ti": -0.71, "Pd": -0.71, "Ge": -0.71}, "cells": [{"contact_face": "(0001)", "contact_strains_percent": [-6.7, -6.7], "area_angstrom2": 32.8, "formula": "C36Ge8Pd9Si36Ti13", "electron_barrier_eV": 0.58, "hole_barrier_eV": 2.55, "interface_energy_J_per_m2": 1.23, "rough_electron_barrier_at_the_opposite_face_eV": 1.2, "k_mesh": [6, 6, 1], "largest_force_eV_per_angstrom": 0.047, "relaxation_settled": true, "thickest_mixed_layer_angstrom": 0.0, "contact_atoms": 30, "contact_atoms_over_3.6_angstrom_from_the_semiconductors": 22, "structure_from_the_learned_potential": {"lattice_angstrom": [[6.152, 0.0, 0.0], [3.076, 5.327, 0.0], [-0.052, -1.727, 36.544]], "species": ["Pd", "Pd", "Ge", "Ge", "Ti", "Ti", "Ti", "Pd", "Si", "Si", "Si", "Si", "C", "C", "C", "C", "Si", "Si", "Si", "Si", "C", "C", "C", "C", "Si", "Si", "Si", "Si", "C", "C", "C", "C", "Si", "Si", "Si", "Si", "C", "C", "C", "C", "Si", "Si", "Si", "Si", "C", "C", "C", "C", "Si", "Si", "Si", "Si", "C", "C", "C", "C", "Si", "Si", "Si", "Si", "C", "C", "C", "C", "Si", "Si", "Si", "Si", "C", "C", "C", "C", "Si", "Si", "Si", "Si", "C", "C", "C", "C", "Ti", "Ti", "Ti", "Ti", "Ge", "Ge", "Pd", "Pd", "Pd", "Ti", "Ti", "Ti", "Ge", "Ge", "Ge", "Pd", "Pd", "Pd", "Ti", "Ti", "Ti", "Ge"], "cartesian_positions_angstrom": [[3.92, 4.828, -14.457], [7.723, 3.504, -14.464], [3.194, 0.23, -14.388], [5.958, 1.788, -14.379], [6.074, 3.555, -12.379], [1.564, 0.961, -12.362], [4.682, 0.809, -12.339], [3.127, 3.45, -12.203], [6.149, 5.326, -10.386], [1.561, 2.708, -10.379], [3.105, 5.291, -10.376], [4.569, 2.668, -10.368], [4.626, 0.878, -9.806], [6.134, 3.549, -9.798], [1.544, 0.911, -9.799], [3.074, 3.559, -9.651], [4.616, 0.885, -7.886], [1.543, 0.895, -7.884], [6.147, 3.556, -7.882], [3.076, 3.555, -7.815], [6.152, 1.778, -7.273], [3.08, 1.768, -7.254], [7.678, 4.445, -7.252], [4.621, 4.451, -7.252], [3.078, 1.771, -5.35], [4.619, 4.445, -5.35], [6.152, 1.777, -5.357], [7.684, 4.443, -5.349], [4.616, 0.889, -4.724], [6.151, 3.551, -4.724], [1.537, 0.891, -4.725], [3.076, 3.553, -4.731], [4.614, 0.888, -2.832], [6.152, 3.552, -2.832], [1.538, 0.888, -2.832], [3.076, 3.552, -2.832], [0.0, 0.0, -2.209], [7.69, 2.664, -2.209], [6.152, 5.327, -2.209], [4.614, 2.664, -2.209], [0.0, 0.0, -0.315], [7.69, 2.664, -0.315], [6.152, 5.327, -0.315], [4.614, 2.664, -0.315], [4.614, 0.888, 0.315], [6.152, 3.552, 0.315], [1.538, 0.888, 0.315], [3.076, 3.552, 0.315], [4.614, 0.888, 2.203], [6.152, 3.552, 2.203], [1.538, 0.888, 2.203], [3.076, 3.552, 2.203], [3.076, 1.776, 2.826], [4.614, 4.44, 2.826], [6.152, 1.776, 2.826], [7.69, 4.44, 2.826], [3.076, 1.775, 4.715], [4.614, 4.439, 4.715], [6.152, 1.775, 4.715], [7.69, 4.439, 4.715], [4.614, 0.887, 5.356], [6.152, 3.551, 5.356], [1.538, 0.887, 5.356], [3.076, 3.551, 5.356], [6.151, 3.55, 7.227], [3.076, 3.551, 7.228], [4.614, 0.885, 7.228], [1.536, 0.885, 7.229], [1.539, 2.661, 7.861], [3.075, -0.001, 7.861], [4.613, 2.66, 7.862], [-0.001, -0.003, 7.866], [6.158, 5.316, 9.734], [7.682, 2.662, 9.734], [4.622, 2.669, 9.735], [0.002, -0.003, 9.748], [6.154, 3.549, 10.398], [1.532, 0.888, 10.408], [4.617, 0.877, 10.408], [3.083, 3.554, 10.41], [3.077, 1.769, 11.819], [6.064, 1.797, 11.97], [4.682, 4.504, 11.973], [7.71, 4.346, 11.972], [6.148, -0.007, 14.017], [6.152, 3.543, 14.054], [3.835, 0.458, 14.122], [3.829, 3.085, 14.108], [1.558, 1.758, 14.113], [5.721, 1.758, 16.099], [4.83, 4.81, 16.099], [7.913, 4.052, 16.098], [3.064, 1.794, 16.139], [6.136, 3.534, 18.101], [6.165, 0.003, 18.105], [3.825, 3.09, 18.221], [3.849, 0.424, 18.077], [1.558, 1.779, 18.223], [5.798, 1.837, 20.162], [4.74, 4.772, 20.153], [7.868, 4.122, 20.145], [3.23, 1.504, 20.286]]}, "structure_relaxed_in_r2scan": {"lattice_angstrom": [[6.152, 0.0, 0.0], [3.076, 5.327, 0.0], [-0.037, -1.726, 36.46]], "species": ["Pd", "Pd", "Ge", "Ge", "Ti", "Ti", "Ti", "Pd", "Si", "Si", "Si", "Si", "C", "C", "C", "C", "Si", "Si", "Si", "Si", "C", "C", "C", "C", "Si", "Si", "Si", "Si", "C", "C", "C", "C", "Si", "Si", "Si", "Si", "C", "C", "C", "C", "Si", "Si", "Si", "Si", "C", "C", "C", "C", "Si", "Si", "Si", "Si", "C", "C", "C", "C", "Si", "Si", "Si", "Si", "C", "C", "C", "C", "Si", "Si", "Si", "Si", "C", "C", "C", "C", "Si", "Si", "Si", "Si", "C", "C", "C", "C", "Ti", "Ti", "Ti", "Ti", "Ge", "Ge", "Pd", "Pd", "Pd", "Ti", "Ti", "Ti", "Ge", "Ge", "Ge", "Pd", "Pd", "Pd", "Ti", "Ti", "Ti", "Ge"], "cartesian_positions_angstrom": [[3.906, 4.833, -14.499], [7.701, 3.475, -14.498], [3.189, 0.233, -14.366], [5.905, 1.796, -14.365], [6.1, 3.547, -12.374], [1.522, 0.965, -12.368], [4.689, 0.822, -12.342], [3.145, 3.429, -12.224], [6.146, 5.325, -10.39], [1.572, 2.711, -10.405], [3.104, 5.268, -10.407], [4.559, 2.671, -10.389], [4.625, 0.873, -9.799], [6.135, 3.55, -9.792], [1.544, 0.906, -9.794], [3.072, 3.557, -9.624], [4.617, 0.882, -7.895], [1.541, 0.893, -7.894], [6.147, 3.553, -7.891], [3.075, 3.553, -7.805], [6.152, 1.776, -7.265], [3.08, 1.764, -7.241], [7.676, 4.444, -7.238], [4.623, 4.45, -7.239], [3.078, 1.768, -5.352], [4.62, 4.445, -5.351], [6.152, 1.776, -5.361], [7.682, 4.443, -5.35], [4.616, 0.889, -4.716], [6.151, 3.549, -4.716], [1.536, 0.89, -4.716], [3.076, 3.552, -4.723], [4.614, 0.888, -2.832], [6.152, 3.552, -2.832], [1.538, 0.888, -2.832], [3.076, 3.552, -2.832], [0.0, 0.0, -2.209], [7.69, 2.664, -2.209], [6.152, 5.327, -2.209], [4.614, 2.664, -2.209], [0.0, 0.0, -0.315], [7.69, 2.664, -0.315], [6.152, 5.327, -0.315], [4.614, 2.664, -0.315], [4.614, 0.888, 0.315], [6.152, 3.552, 0.315], [1.538, 0.888, 0.315], [3.076, 3.552, 0.315], [4.614, 0.888, 2.203], [6.152, 3.552, 2.203], [1.538, 0.888, 2.203], [3.076, 3.552, 2.203], [3.076, 1.776, 2.826], [4.614, 4.44, 2.826], [6.152, 1.776, 2.826], [7.69, 4.44, 2.826], [3.076, 1.776, 4.72], [4.614, 4.44, 4.721], [6.151, 1.776, 4.721], [7.69, 4.44, 4.721], [4.613, 0.888, 5.355], [6.152, 3.552, 5.356], [1.538, 0.888, 5.355], [3.076, 3.551, 5.355], [6.151, 3.552, 7.244], [3.075, 3.552, 7.244], [4.614, 0.888, 7.244], [1.538, 0.887, 7.244], [1.538, 2.663, 7.866], [3.076, -0.0, 7.866], [4.613, 2.664, 7.866], [-0.0, -0.0, 7.858], [6.154, 5.318, 9.757], [7.68, 2.666, 9.756], [4.619, 2.67, 9.756], [-0.001, -0.001, 9.745], [6.151, 3.551, 10.392], [1.527, 0.884, 10.387], [4.621, 0.88, 10.387], [3.078, 3.561, 10.387], [3.074, 1.774, 11.795], [6.076, 1.806, 11.902], [4.678, 4.487, 11.902], [7.697, 4.359, 11.903], [6.148, 0.001, 13.967], [6.152, 3.553, 14.037], [3.838, 0.462, 14.056], [3.835, 3.099, 14.039], [1.55, 1.769, 14.04], [5.706, 1.762, 16.073], [4.827, 4.826, 16.075], [7.929, 4.05, 16.05], [3.051, 1.813, 16.07], [6.148, 3.544, 18.061], [6.158, -0.0, 18.07], [3.838, 3.093, 18.142], [3.852, 0.427, 17.956], [1.551, 1.774, 18.148], [5.761, 1.861, 20.114], [4.737, 4.814, 20.111], [7.906, 4.061, 20.102], [3.244, 1.478, 20.179]]}}], "notes_on_the_results": {"notes": ["the search could add or remove atoms at the chemical potentials given, as if from a reservoir, and the interface energy includes what that gained; had the two crystals been their only source, with pure elements left over, the same cells would give 2.80 J/m², or less if those elements reacted in turn"]}, "run_times": ["structure search with the learned potential PET-MAD, 2 runs (102 to 205 atoms): 759 to 1,388 s each on 16 vCPUs (AMD EPYC).", "r²SCAN relaxation in our DFT code (102 atoms): 207 s on 16 vCPUs (AMD EPYC).", "r²SCAN single point in our DFT code (102 atoms): 337 s on 16 vCPUs (Intel Xeon)."]}